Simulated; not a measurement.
{"formula": "Ag2CdSiO4", "space_group": "I-4", "property": "Seebeck coefficient against doping and temperature", "of": {"carriers": "electrons"}, "method": {"name": "Boltzmann equation at a constant relaxation time, on HSE06's bands with spin–orbit coupling, as our own script fitted them to its levels and r²SCAN's", "program": "The DFT code and BoltzTraP2 26.3.1", "known_error": "In our tests on 16 doped crystals with gaps under 1 eV in r²SCAN, it missed 66 measured coefficients by 20 μV/K in the median, and nine in ten by under 70."}, "notes": ["BoltzTraP2 interpolated the bands from 132 k-points that symmetry leaves distinct, and misses further points near the edges by about 1 meV.", "Each mass is that of one parabolic band with as many electrons and the same conductivity or Seebeck coefficient.", "The values without an axis are for grains of all orientations side by side.", "While one sign of carrier conducts, the coefficient depends on how the relaxation time changes with energy, and not on its length. The second set of values has scattering in proportion to the density of states, which in doped crystals missed measurements by more, nearly always falling short, and sometimes had the wrong sign.", "The highest power factor is sought among the dopings of 10¹⁷ to 10²¹ per cm³ that give the coefficient the carriers' own sign, and leave the Fermi level within 0.5 eV of the gap.", "Doping only moves the Fermi level in the static crystal's bands, which is crude at 10²¹ per cm³. Phonon drag and polarons are left out, and whether the crystal can be so doped or so heated isn't calculated.", "The remaining notes are on the crystal's structure and ground state.", "r²SCAN puts Cu's and Ag's filled d levels too high, so such a compound's gap is typically 0.8 to 1.5 eV too narrow, and can close."], "caution": "Some of these results are doubtful; see the notes after them.", "structure": {"cell": {"a": 5.837, "c": 6.243}, "sites": [["Ag", "2a", 0, 0, 0], ["Ag", "2c", 0, 0.5, 0.25], ["Cd", "2b", 0, 0, 0.5], ["Si", "2d", 0, 0.5, 0.75], ["O", "8g", 0.1512, 0.3277, 0.5978]], "relaxed_in": "r²SCAN", "starting_structure": "a calculated one from the Alexandria database"}, "values": {"net_doping_per_cm3": [1e+18, 1e+19, 1e+20, 1e+21], "seebeck_coefficient_microvolt_per_K": {"300 K": [-359, -173, -50, null], "600 K": [-449, -255, -95, null], "900 K": [-503, -307, -132, null]}, "seebeck_coefficient_with_scattering_by_density_of_states_microvolt_per_K": {"300 K": [-309, -132, -29, null], "600 K": [-399, -208, -61, null], "900 K": [-451, -257, -90, null]}, "seebeck_coefficient_by_axis_microvolt_per_K": {"a": {"300 K": [-359, -173, -50, null], "600 K": [-449, -256, -95, null], "900 K": [-503, -308, -132, null]}, "c": {"300 K": [-358, -172, -50, null], "600 K": [-448, -255, -94, null], "900 K": [-502, -307, -132, null]}}, "conductivity_over_relaxation_time_1e18_per_ohm_m_s": {"300 K": [0.079, 0.78, 7.3, null], "600 K": [0.076, 0.76, 7.1, null], "900 K": [0.074, 0.73, 7.0, null]}, "conductivity_over_relaxation_time_by_axis_1e18_per_ohm_m_s": {"a": {"300 K": [0.08, 0.8, 7.4, null], "600 K": [0.078, 0.77, 7.3, null], "900 K": [0.075, 0.75, 7.1, null]}, "c": {"300 K": [0.076, 0.75, 6.9, null], "600 K": [0.073, 0.73, 6.8, null], "900 K": [0.071, 0.7, 6.7, null]}}, "undoped_seebeck_coefficient_microvolt_per_K": {"600 K": -610, "900 K": -453}, "undoped_seebeck_coefficient_with_scattering_by_density_of_states_microvolt_per_K": {"600 K": -1012, "900 K": -704}, "undoped_seebeck_coefficient_by_axis_microvolt_per_K": {"a": {"600 K": -514, "900 K": -391}, "c": {"600 K": -850, "900 K": -607}}, "undoped_conductivity_over_relaxation_time_1e18_per_ohm_m_s": {"600 K": 2.5e-05, "900 K": 0.0025}, "undoped_conductivity_over_relaxation_time_by_axis_1e18_per_ohm_m_s": {"a": {"600 K": 2.7e-05, "900 K": 0.0027}, "c": {"600 K": 2.1e-05, "900 K": 0.0022}}, "undoped_carriers_of_each_sign_per_cm3": {"600 K": 250000000000000.0, "900 K": 2.8e+16}, "fermi_level_above_the_conduction_band_bottom_eV": {"300 K": [-0.04, 0.03, 0.21, null], "600 K": [-0.14, -0.01, 0.2, null], "900 K": [-0.26, -0.07, 0.18, null]}, "conductivity_mass_in_electron_masses": {"300 K": [0.36, 0.36, 0.39, null], "600 K": [0.37, 0.37, 0.4, null], "900 K": [0.38, 0.38, 0.4, null]}, "seebeck_mass_in_electron_masses": {"300 K": [0.35, 0.35, 0.36, null], "600 K": [0.35, 0.35, 0.36, null], "900 K": [0.36, 0.36, 0.37, null]}, "highest_power_factor_over_relaxation_time_1e10_W_per_m_K2_s": {"300 K": 2.4, "600 K": 6.8, "900 K": 12}, "doping_at_that_power_factor_per_cm3": {"300 K": 2e+19, "600 K": 5e+19, "900 K": 1e+20}, "seebeck_coefficient_at_that_power_factor_microvolt_per_K": {"300 K": -133, "600 K": -133, "900 K": -135}, "gap_of_these_bands_eV": 1.24}, "ground_state": {"method": "r²SCAN", "program": "dft", "energy_above_hull_meV_per_atom": 73, "magnetic_order": "none"}, "notes_on_the_results": {"notes": ["The bands are r²SCAN's, corrected by a fit to HSE06's own levels at 57 k-points. Near the edges the fit misses a point that is left out of it by about 1 meV, on average.", "The bands have a gap of 1.24 eV, against a gap of 0.24 eV in r²SCAN with spin–orbit coupling.", "Within 0.3 eV of their bottom, the conduction bands have minima at Γ (one valley).", "The undoped values hang on the gap, and the coefficient above all on the assumption that electrons and holes have the same relaxation time. At 600 and 900 K they hold only for a perfect crystal, since a real one's defects can outnumber so few carriers. At 600 K the coefficient can be tens of μV/K off, since the sums count no state over 18 kT from the Fermi level. At 300 K the gap is too wide for the sums to give them.", "A null Seebeck coefficient at one doping is where the Fermi level would lie over 0.5 eV beyond the gap, which wasn't calculated."]}, "run_times": {"this_property": ["r²SCAN+SOC single point with band energies, 5 runs (8 atoms, 192 k-points): from 8 s (bands at 52 k-points) to 17 s (bands at 93 k-points) on 16 vCPUs (AMD EPYC), summing to 50 s.", "Gaussian-process model of a hybrid's correction to the bands, 3 runs: 2 s each on 4 vCPUs (Intel Xeon), summing to 6 s.", "HSE06+SOC single point with band energies, 2 runs (8 atoms, 32 k-points, light settings): 47 s (bands at 28 k-points) and 58 s (bands at 20 k-points) on 16 vCPUs (AMD EPYC).", "BoltzTraP2, band interpolation and Boltzmann transport (8 atoms, 8 bands, 132 irreducible k-points): 10 s on 4 vCPUs (Intel Xeon).", "BoltzTraP2, band interpolation and search for valleys (8 atoms, 8 bands, 132 irreducible k-points): 4 s on 4 vCPUs (Intel Xeon).", "Together these used 43 vCPU-minutes."]}}